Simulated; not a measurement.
{"formula": "CuAlGeTe4", "space_group": "I-4", "property": "Raman spectrum", "method": {"name": "harmonic modes at Γ, from force constants by displacements in r²SCAN+rVV10, and Born charges and Raman tensors by perturbation theory in r²SCAN, with Placzek's formula for a powder's areas at 532 nm and 300 K, off resonance", "program": "The DFT code, with our own scripts for the modes, their symmetries and their areas", "known_error": "In our tests on 40 insulators, half of 110 measured Raman lines were met within 1.4%, and nine in ten within 7%; the line of largest area was the one that is measured strongest in 8 of 10 crystals (whose spectra we took from memory), and no efficiency was set against a measured one."}, "notes": ["Strongest means of largest area. Widths aren't calculated, and a narrow line may stand taller.", "Only a few kinds of bond are examined in naming a mode's motion, so it may also stretch others.", "Copper's filled 3d levels lie too high in r²SCAN, which often makes the gap far too narrow, so the electrons' response may be several times too large.", "Stability away from Γ wasn't calculated.", "The values leave out spin–orbit coupling.", "The remaining notes are on the crystal's structure and ground state.", "r²SCAN+rVV10 puts Cu's and Ag's filled d levels too high, so such a compound's gap is typically 0.6 to 1.1 eV too narrow, and can close.", "With spin–orbit coupling a gap in r²SCAN+rVV10 is usually too narrow, so it needn't be nearer the real one than the gap without."], "caution": "Some of these results are doubtful; see the notes after them.", "structure": {"cell": {"a": 5.917, "c": 11.634}, "sites": [["Cu", "2a", 0, 0, 0], ["Al", "2c", 0, 0.5, 0.25], ["Ge", "2b", 0, 0, 0.5], ["Te", "8g", 0.2287, 0.2659, 0.8679]], "relaxed_in": "r²SCAN+rVV10", "starting_structure": "a calculated one, made by putting other elements into a structure from the Materials Project or the Crystallography Open Database and relaxing it with the learned potential PET-OMat"}, "values": {"lines_allowed_by_symmetry": 13, "strongest_line_cm-1": 132, "strongest_line_percent_of_area": 45, "strongest_line_efficiency_1e-9_per_cm_per_sr": 71000, "total_efficiency_1e-9_per_cm_per_sr": 160000, "lines": [{"frequency_cm-1": 60, "symmetry": "E", "area_percent_of_strongest": 25, "kinetic_energy_and_motion": "Te 78%"}, {"frequency_cm-1": 79, "symmetry": "B", "area_percent_of_strongest": 4, "kinetic_energy_and_motion": "Te 57%, Cu 25%, Ge 16%"}, {"frequency_cm-1": 82, "symmetry": "E", "area_percent_of_strongest": 31, "kinetic_energy_and_motion": "Te 74%"}, {"frequency_cm-1": 107, "symmetry": "B", "area_percent_of_strongest": 4, "kinetic_energy_and_motion": "Te 90%"}, {"frequency_cm-1": 108, "symmetry": "A", "area_percent_of_strongest": 13, "kinetic_energy_and_motion": "Te 100%"}, {"frequency_cm-1": 132, "symmetry": "A", "area_percent_of_strongest": 100, "kinetic_energy_and_motion": "Te 100%"}, {"frequency_cm-1": 148, "symmetry": "A", "area_percent_of_strongest": 22, "kinetic_energy_and_motion": "Te 100%"}, {"frequency_cm-1": 152, "symmetry": "E", "area_percent_of_strongest": 1, "kinetic_energy_and_motion": "Cu 67%, Te 32%; stretches Cu–Te"}, {"frequency_cm-1": 159, "symmetry": "B", "area_percent_of_strongest": 15, "kinetic_energy_and_motion": "Cu 63%, Te 37%; stretches Cu–Te"}, {"frequency_cm-1": 214, "symmetry": "E", "area_percent_of_strongest": 5, "kinetic_energy_and_motion": "Ge 71%, Te 29%; stretches Ge–Te"}, {"frequency_cm-1": 224, "symmetry": "B", "area_percent_of_strongest": 2, "kinetic_energy_and_motion": "Ge 66%, Te 31%; stretches Ge–Te"}, {"frequency_cm-1": 281, "symmetry": "B", "area_percent_of_strongest": "<1", "kinetic_energy_and_motion": "Al 84%"}, {"frequency_cm-1": 317, "symmetry": "E", "area_percent_of_strongest": 2, "kinetic_energy_and_motion": "Al 88%"}], "optical_modes_by_where_symmetry_allows_them": {"Raman": "3A", "Raman and infrared": "5B + 5E"}, "mean_electronic_permittivity": 11.94}, "ground_state": {"method": "r²SCAN+rVV10", "program": "dft", "energy_above_hull_meV_per_atom": 0, "magnetic_order": "none"}, "notes_on_the_results": {"notes": ["In the vibration at 132 cm⁻¹, with the largest move of an atom taken as 0.1 Å, the first-order changes of length include +0.08 Å for Cu–Te (2.58 Å long), −0.08 Å for Ge–Te (2.62 Å long) and −0.02 Å for Al–Te (2.63 Å long).", "With a least direct gap of only 0.84 eV in r²SCAN+rVV10, the Raman strengths are rough, and in our test a gap of 1.2 eV gave ZnO the wrong strongest line. They grow fast as a gap narrows, so any error in the gap shows in them, and a laser of 2.33 eV that is near the real gap, or above it, gives other strengths, by resonance.", "Polar modes are given at their transverse frequencies, with only the Raman area that is scattered within about 15 cm⁻¹ of those. Their longitudinal and oblique waves scatter at other frequencies, up to 325 cm⁻¹, and are left out of the lines, the total and the shares."]}, "run_times": {"this_property": ["r²SCAN+rVV10 finite-difference Γ-point phonons with their ground state (7 atoms, 128 k-points): 49 s on 16 vCPUs (AMD EPYC).", "r²SCAN DFPT permittivity and Born charges with their ground state (7 atoms, 128 k-points, 432-point k-mesh for the density and further k-points of its own for the field's response): 2.3 min on 4 vCPUs (AMD EPYC 9R45).", "r²SCAN DFPT Raman tensors and χ⁽²⁾ with their ground state (7 atoms, 4×4×4 k-mesh, 9×9×9 k-mesh for the density and further k-points of its own for the field's response): 18 min on 16 vCPUs (AMD EPYC).", "Together these used 5.1 vCPU-hours."]}}